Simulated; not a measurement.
{"formula": "AlPS4", "space_group": "P-42c", "property": "core-level shift in X-ray photoemission", "of": {"line": "P 2p", "reference": "CoP, in space group 62"}, "method": {"name": "r²SCAN without spin–orbit coupling, with a core electron taken out of one atom in a supercell of 48 atoms, and the valence electrons relaxed (ΔSCF). Our own script subtracts the reference crystal's result", "program": "VASP 6.6.1, with our DFT code and pydefect 0.10.1 for a charged supercell's images", "known_error": "In our tests on 31 lines of mostly covalent crystals with a gap and no oxygen or halogen, it missed the measured shifts by 0.3 eV on average, usually too high, and by about 0.9 in diamond, AlN and ZnS, while in ionic oxides most shifts were about 1 eV too high."}, "notes": ["The hole leaves the supercell charged. The screening part includes a correction of +0.48 eV for its periodic images, with the electrons' permittivity of 4.0 to 4.2 that our DFT code gives in r²SCAN.", "Counted from the valence band's top, as the known error's measurements of such crystals are too, a shift tells as much of that top as of the atom's charge. Counted from the Fermi level, as most spectra are, the line would lie higher by up to that top's real distance from the conduction band. The top is r²SCAN's, whose error differs between kinds of state, so a small shift between two crystals with unlike tops may be the functional's.", "A positive shift is a higher binding energy than the reference's. The initial-state part is from the level's depth in the ground state, and the screening part is positive where the hole is screened less well than in the reference. Satellites, vibrations and surfaces are left out.", "The level's depth is from the crystal's own cell, and the screening part from two runs of the supercell with the same settings, with the hole and without. There the hole's atom is a species of its own, and the others may have softer PAW files.", "The reference was calculated at its measured structure.", "The remaining notes are on the crystal's structure and ground state.", "The gap in r²SCAN+rVV10 is typically 20 to 30% too narrow, by our tests."], "values": {"binding_energy_from_the_valence_band_top_eV": 131.21, "binding_energy_shift_eV": 1.71, "initial_state_part_eV": 0.35, "screening_part_eV": 1.36, "counted_from": "the valence band's top", "reference_counted_from": "the Fermi level"}, "structure": {"cell": {"a": 5.678, "c": 8.968}, "sites": [["Al", "2a", 0, 0, 0.25], ["P", "2b", 0.5, 0, 0.25], ["S", "8n", 0.2042, 0.2764, 0.6235]], "relaxed_in": "r²SCAN+rVV10", "starting_structure": "a calculated one from the Materials Project"}, "ground_state": {"method": "r²SCAN+rVV10", "program": "our DFT code", "energy_above_hull_meV_per_atom": 0, "magnetic_order": "none"}, "run_times": {"this_property": ["Our DFT code, r²SCAN DFPT permittivity and Born charges with their ground state (12 atoms, 36 k-points, 144-point k-mesh for the field's response in a reduced basis): 56 s on 16 vCPUs (AMD EPYC).", "pydefect, image-charge correction: 1 s on 4 vCPUs (AMD EPYC).", "Its runs, timed or not, include those on its reference."]}}